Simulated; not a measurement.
{"formula": "CsPbBr3", "space_group": "Pnma", "property": "relaxed structure and ground state", "method": {"name": "revPBE+D3", "program": "dft", "in_general": "The crystal is relaxed with density functional theory in a plane-wave PAW code, using revPBE+D3, with spin. That is revPBE, a GGA functional, with the D3(BJ) correction for dispersion forces. DFT starts from a learned potential's guess (PET-MAD or PET-OMat) where that lies near the starting structure, and from the starting structure too where the guess goes far. A few collinear magnetic orders are tried wherever a moment survives, and the relaxation keeps the starting symmetry unless such an order lowers it. All this is at 0 K, for perfectly ordered crystals, without zero-point energy, spin–orbit coupling or a Hubbard U.", "caveats": ["Spin–orbit coupling, which is left out, may narrow this gap. In our tests on 186 insulators with lead, pooled over methods from PBE and r²SCAN to hybrids and G₀W₀, it took 0.3 eV off the gap in the median, and up to 1.4."]}, "structure": {"cell": {"a": 8.368, "b": 11.86, "c": 8.218}, "sites": [["Cs", "4c", 0.0503, 0.25, 0.4897], ["Pb", "4a", 0, 0, 0], ["Br", "4c", 0.4946, 0.25, 0.5654], ["Br", "8d", 0.2017, 0.5336, 0.6999]], "relaxed_in": "revPBE+D3", "starting_structure": "a measured one from the Crystallography Open Database", "before_relaxation": {"space_group": "Pnma", "cell": {"a": 8.244, "b": 11.735, "c": 8.198}, "sites": [["Cs", "4c", 0.031, 0.25, 0.493], ["Pb", "4a", 0, 0, 0], ["Br", "4c", 0.4963, 0.25, 0.5455], ["Br", "8d", 0.2065, 0.5239, 0.7061]]}}, "values": {"volume_Å3_per_atom": 40.78, "density_g_per_cm3": 4.72, "formation_energy_eV_per_atom": -1.322, "band_gap_eV": 2.14, "least_direct_gap_eV": 2.14, "magnetic_order": "none"}, "measured": ["Measured at an unlisted temperature: a = 8.244 Å, b = 11.735 Å and c = 8.198 Å (Stoumpos et al., Crystal Growth & Design, 2013; COD 4510745). The relaxed volume is 2.8% larger. In the measured cell, the relaxed fractional coordinates put every atom within 0.17 Å of its measured place."], "notes_on_the_results": {"notes": ["Relaxed CsPbBr₃: space group Pnma, 20 atoms in the primitive cell, 40.78 Å³ per atom, 4.72 g/cm³", "Neighbours: Cs has 8 Br at 3.67 to 4.07 Å [2 more Br at 4.59 to 4.69 Å]. Pb has 6 Br at 3.01 Å [PbBr₆ octahedron]. Br1 has 2 Pb at 3.01 Å (159° apart) and 2 Cs at 3.69 and 3.77 Å. Br2 has 2 Pb at 3.01 Å (153° apart) and 3 Cs (1 at 3.67, 1 at 3.99 and 1 at 4.07 Å).", "DFT ends in this structure both from the starting structure and from a learned potential's guess.", "Formation energy: −1.322 eV per atom, from bcc Cs (space group Im-3m), fcc Pb (space group Fm-3m) and solid Br₂ (space group Cmce).", "Magnetism: no moments survive from a start with parallel spins.", "Band gap (revPBE+D3): 2.14 eV, direct, at Γ. Spin–orbit coupling, which is left out, may narrow this gap. In our tests on 186 insulators with lead, pooled over methods from PBE and r²SCAN to hybrids and G₀W₀, it took 0.3 eV off the gap in the median, and up to 1.4."]}, "run_times": {"this_calculation": ["revPBE+D3 single point, 2 runs (20 atoms, 18 k-points, spin-polarised): 32 to 34 s each on 4 vCPUs (AMD EPYC).", "revPBE+D3 relaxation, 2 runs (20 atoms): 37 s (8 k-points, 6 steps) and 83 s (18 k-points, 9 steps) on 4 vCPUs (AMD EPYC).", "revPBE+D3 relaxation (20 atoms, 72 k-points, 3 steps): 22 s on 16 vCPUs (AMD EPYC).", "revPBE+D3 single point with band energies (20 atoms, 18 k-points, bands at 47 k-points): 10 s on 16 vCPUs (AMD EPYC).", "revPBE+D3 single point with band energies (20 atoms, 18 k-points, bands at 4 k-points): 10 s on 4 vCPUs (AMD EPYC).", "s-dftd3, D3 dispersion energies at several volumes (20 atoms): 1 s on 4 vCPUs (AMD EPYC).", "Together these used 22 vCPU-minutes."]}}